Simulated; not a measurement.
{"formula": "Cu2MgSiTe4", "space_group": "I-42m", "property": "point defect", "of": {"defect": "Zn on Cu's site"}, "method": {"name": "r²SCAN+rVV10 supercell at one k-point, searched from several starting structures in PBEsol, corrected for its size, and set against HSE06's band edges", "program": "VASP 6.6.1, with our DFT code for the band edges and the permittivity, and pydefect 0.10.1 for the correction", "known_error": "Twenty donors' levels were 0.15 eV from measured ones on average, but the seven deeper than 0.1 eV were 0.4 off and the worst 1.4; formation energies were 0.5 eV off for Schottky and Frenkel pairs, nearly all in halides, and a like calculation of neutral oxygen vacancies was 0.8 eV off."}, "notes": ["Charges from +1 to −1 were calculated, in a supercell of 48 atoms whose images lie 11.3 Å apart. There, at one mean-value k-point, away from Γ, VASP relaxed eight defect structures with PBEsol, and then, with r²SCAN+rVV10, the best at each charge that the defect held. A relaxation stops, often at its first step in the second functional, once it is predicted to gain under 4 meV more in the first or 8 meV in the second, and that gain is counted. One that runs out of steps may have up to 50 meV left. The size correction (after Kumagai and Oba) uses a static permittivity of 10.5 to 11.1 by axis.", "Only the nearest neighbours are listed, so longer bonds may be left out.", "The remaining notes are on the crystal's structure and ground state.", "r²SCAN+rVV10 puts Cu's and Ag's filled d levels too high, so such a compound's gap is typically 0.6 to 1.1 eV too narrow, and can close.", "With spin–orbit coupling a gap in r²SCAN+rVV10 is usually too narrow, so it needn't be nearer the real one than the gap without."], "caution": "Some of these results are doubtful; see the notes after them.", "structure": {"cell": {"a": 6.11, "c": 11.741}, "sites": [["Cu", "4d", 0, 0.5, 0.25], ["Mg", "2a", 0, 0, 0], ["Si", "2b", 0, 0, 0.5], ["Te", "8i", 0.232, 0.232, 0.3667]], "relaxed_in": "r²SCAN+rVV10", "starting_structure": "a calculated one, made by putting other elements into a structure from the Materials Project or the Crystallography Open Database and relaxing it with the learned potential PET-OMat"}, "values": {"host_band_gap_eV": 1.56, "stable_charges": [1, 0], "further_charges_may_be_stable": true, "transition_levels": [{"charges": "+1/0", "above_valence_band_eV": 1.52, "below_conduction_band_eV": 0.04, "kind": "shallow donor"}], "formation_energy_with_fermi_level_at_valence_band_top_eV": {"+1": -0.1, "0": 1.42}, "formation_energy_with_fermi_level_in_mid_gap_eV": 0.68, "growth_for_these_energies": {"favours_the_defect": "most", "chemical_potentials_from_elements_at_0_K_eV": {"Zn": -0.92, "Cu": -0.1}, "in_equilibrium_with": ["the phases into which the crystal would decompose, in its place", "solid Cu₄Si from our own calculations", "solid Si₂Te₃ from our own calculations", "solid Cu₃SiTe₄ from Alexandria", "solid ZnTe from the Materials Project"]}}, "ground_state": {"method": "r²SCAN+rVV10", "program": "our DFT code", "energy_above_hull_meV_per_atom": 25, "magnetic_order": "none"}, "notes_on_the_results": {"notes": ["Aligned by the mean electrostatic potential, HSE06's valence-band top lies 0.45 eV below r²SCAN+rVV10's, and its conduction-band bottom 0.09 eV above r²SCAN+rVV10's, whose gap is 1.02 eV with the supercell's settings. These values leave out spin–orbit coupling, which narrows the ground state's gap by 0.15 eV. Unless it is said below, a deep level stays put while those edges move, so its depth changes by that edge's shift.", "The level (+1/0) is shallow: no deeper state of its electron was found by a search that began in PBEsol, and a hydrogen-like model with a calculated band mass of 0.36 free-electron masses binds it by roughly 0.043 eV.", "At a charge of +1, it has 4 Te at 2.65 Å, where Cu had 4 Te at 2.56 Å.", "These energies put the crystal 25 meV per atom above its competing phases of other formulas, which is within the functional's error, so it is taken as level with them, which narrows the chemical potentials' range or fixes them.", "At a charge of −1 the extra electrons spread widely from each of the search's usual starting structures that settled in PBEsol, whose conduction band lies too low. So three distorted starting structures were relaxed again at a k-point where that band lies 0.23 eV higher. None gave a settled structure with those electrons localised in the gap. A DX centre isn't ruled out.", "With the Fermi level at the valence-band top, the formation energy is 3.28 eV at a charge of −1. By these runs that charge is never stable, and in a larger cell the defect may not keep it.", "With the Fermi level less than 0.10 eV above the valence-band top its energy is below zero, so it would form until it had pushed the Fermi level back."]}, "run_times": {"this_property": ["Our DFT code, r²SCAN single point, 2 runs (8 atoms): 13 s (75 k-points) and 15 s (200 k-points) on 4 vCPUs (Intel Xeon).", "Our DFT code, r²SCAN single point with band energies, 3 runs (8 atoms): from 6 s (75 k-points, bands at 14 k-points) to 10 s (75 k-points, bands at 49 k-points) on 4 vCPUs, summing to 24 s.", "Our DFT code, HSE06 single point with band energies (8 atoms, 75 k-points, bands at 4 k-points): 74 s on 16 vCPUs (AMD EPYC).", "Our DFT code, r²SCAN DFPT Γ-point phonons, permittivity and Born charges with their ground state (8 atoms, 5×5×5 k-mesh, further k-points of its own for the field's response): 60 s on 16 vCPUs (AMD EPYC).", "pydefect, finite-size charge corrections, 9 runs: 2 to 3 s each on 4 vCPUs (AMD EPYC), summing to 19 s.", "Its runs, timed or not, include those on the perfect crystal, and any on an element, but not those behind its hull of competing phases."]}}